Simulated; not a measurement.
{"formula": "MnRh4Ga3", "space_group": "Pmmm", "property": "plasma frequency and Fermi velocity", "method": {"name": "r²SCAN", "program": "The DFT code and BoltzTraP2 26.3.1", "known_error": "In our tests on 28 metals, its plasma frequencies missed the measured ones by 13% in the median and were mostly too high, most of all in the magnets Fe and FeSn, at 1.7 and 2.6 times the measured."}, "notes": ["BoltzTraP2 interpolated the bands from 322 irreducible k-points. The sums over the Fermi surface are at 300 K, without spin–orbit coupling. The plasma frequency is Drude's, unscreened. All electrons are taken to have one mean free path λ, which isn't calculated. Correlations that make electrons heavier are left out.", "These are the figures of the magnetic order that is given, and can change much with that order.", "The remaining notes are on the crystal's structure and ground state.", "r²SCAN can give a metal moments that are too large, or that the real one lacks, and can choose the wrong order."], "structure": {"cell": {"a": 3.019, "b": 4.255, "c": 8.489}, "sites": [["Mn", "1a", 0, 0, 0], ["Rh", "1f", 0.5, 0.5, 0], ["Rh", "1h", 0.5, 0.5, 0.5], ["Rh", "2s", 0.5, 0, 0.2579], ["Ga", "1c", 0, 0, 0.5], ["Ga", "2r", 0, 0.5, 0.2442]], "relaxed_in": "r²SCAN", "starting_structure": "a calculated one from the Alexandria database"}, "values": {"plasma_frequency_eV": 3.79, "rms_fermi_velocity_1e5_m_per_s": 6.17, "resistivity_times_mean_free_path_1e-16_ohm_m2": 23.5, "lowest_plasma_frequency_eV": 3.56, "highest_plasma_frequency_eV": 3.99, "resistivity_times_mean_free_path_along_best_axis_1e-16_ohm_m2": 21.0, "resistivity_times_mean_free_path_along_worst_axis_1e-16_ohm_m2": 27.7, "spin_polarisation_of_current_percent": 21}, "ground_state": {"method": "r²SCAN", "program": "dft", "energy_above_hull_meV_per_atom": 21, "magnetic_order": "ferromagnetic"}, "notes_on_the_results": {"notes": ["The plasma frequency is 3.99 eV along a, 3.80 along b and 3.56 along c, with a root mean square of 3.79.", "The resistivity times λ is 21.0 × 10⁻¹⁶ Ω m² along a, 22.8 along b and 27.7 along c, with a harmonic mean of 23.5.", "The mean plasma frequency is 2.94 eV for the majority spin and 2.39 eV for the minority spin, which add in squares. In these sums the two spins have 0.11 and 0.09 states per eV and atom, with root-mean-square velocities of 6.51 and 5.74 × 10⁵ m/s. With one relaxation time, the current's spin polarisation is 21%, in favour of the majority spin.", "The remaining notes are on the crystal's structure and ground state.", "The crystal lies 21 meV per atom above another structure of this formula, one built by analogy with a form of DyRh₄Ga₃, in space group R-3m."]}, "run_times": {"this_property": ["r²SCAN single point with band energies, 3 runs (8 atoms, 768 k-points, spin-polarised): from 15 s (bands at 130 k-points) to 20 s (bands at 320 k-points) on 16 vCPUs (AMD EPYC), summing to 50 s.", "BoltzTraP2, band interpolation and Boltzmann transport, 2 runs (8 atoms): 11 s (14 bands, 130 irreducible k-points) and 16 s (13 bands, 322 irreducible k-points) on 4 vCPUs (AMD EPYC).", "Together these used 15 vCPU-minutes."]}}